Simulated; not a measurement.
{"formula": "MgIr2O6", "space_group": "P4_2/mnm", "property": "altermagnetism and spin splitting", "method": {"name": "r²SCAN", "program": "dft", "known_error": "Its classing of a given order agreed with a second analysis for all 137 antiferromagnets in our tests, so it is as sure as the calculated order and structure."}, "notes": ["These values belong to the calculated collinear order, which may well not be the real one, and another order would have others.", "The values leave out spin–orbit coupling.", "The remaining notes are on the crystal's structure and ground state.", "Without a U, r²SCAN can turn an insulating oxide or halide with moments into a metal.", "The magnetic orders were compared without spin–orbit coupling, which is strong on Ir, and can change which is lowest.", "r²SCAN can give a metal moments that are too large, or that the real one lacks, and can choose the wrong order."], "caution": "The crystal's structure or ground state is in some doubt; see the notes after the results.", "structure": {"cell": {"a": 4.519, "c": 9.289}, "sites": [["Mg", "2a", 0, 0, 0], ["Ir", "4e", 0, 0, 0.3318], ["O", "4f", 0.3137, 0.3137, 0], ["O", "8j", 0.3008, 0.3008, 0.3306]], "relaxed_in": "r²SCAN", "starting_structure": "a guess, made by putting other elements into another crystal's structure, and relaxing or resizing it with learned potentials"}, "values": {"is_altermagnet": false, "largest_spin_moment_within_a_sphere_μB": 0.38}, "ground_state": {"method": "r²SCAN", "program": "dft", "energy_above_hull_meV_per_atom": 0, "magnetic_order": "antiferromagnetic"}, "notes_on_the_results": {"notes": ["In the calculated order, spins are opposed in all of the Ir–Ir pairs at 3.13 Å and in all at 3.54 Å. The real crystal's pattern can be another.", "It isn't an altermagnet, since an inversion takes one spin's atoms to the other's, which makes the two spins' bands the same at every k-point. None of the orders that were searched is one.", "The remaining notes are on the crystal's structure and ground state.", "Spin–orbit coupling takes the ground state's density of states at the Fermi level from 0.22 to 0.16 per eV per atom.", "By the formula's charges, its Ir has four 5d electrons, and in an octahedron spin–orbit coupling usually leaves such an ion with no moment (J = 0). So the real crystal may well have no moments on Ir, and no order of them. In our tests K₂OsBr₆ and Ba₂YIrO₆ kept their moments even with the coupling, though both are really non-magnetic (Warzanowski et al., doi:10.1103/PhysRevB.108.125120, 2023; and Hammerath et al., arXiv:1707.06027, 2017).", "Spin–orbit coupling takes the ground state's largest spin moment from 0.38 to 0.14 μB."]}}